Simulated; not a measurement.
{"formula": "V6CoPd", "space_group": "Pm-3", "property": "magnetic moments under pressure", "method": {"name": "r²SCAN, from cells of slightly less and more volume with the shape and atoms relaxed, at 0 K", "program": "dft", "known_error": "In our tests of r²SCAN on three strongly magnetic metals, the net moment's fall with pressure was within 12% of the measured one in two of them, but three times too small in YFe₂, and in 29 crystals whose d ln m/d ln V was 1 or more, another meta-GGA found no magnetic order in half, and typically differed by a factor of two in the rest."}, "notes": ["The remaining notes are on the crystal's structure and ground state.", "r²SCAN puts the magnetic metals Cr, Fe and Co too low in energy beside many of their compounds, so one that has been made can seem unstable, most of all where that element is among its competing phases.", "r²SCAN can give a metal moments that are too large, or that the real one lacks, and can choose the wrong order."], "values": {"log_moment_slope_with_log_volume": 5.76, "hydrostatic_bulk_modulus_GPa": 210}, "structure": {"cell": {"a": 4.705}, "sites": [["V", "6f", 0.2437, 0, 0.5], ["Co", "1a", 0, 0, 0], ["Pd", "1b", 0.5, 0.5, 0.5]], "relaxed_in": "r²SCAN", "starting_structure": "a calculated one, made by putting other elements into a structure from the Materials Project or the Crystallography Open Database and relaxing it with the learned potential PET-OMat"}, "ground_state": {"method": "r²SCAN", "program": "dft", "energy_above_hull_meV_per_atom": 26, "magnetic_order": "ferromagnetic"}, "notes_on_the_results": {"notes": ["With 2% less and more volume (steps of 0.02 in ln V), and the shape and atoms relaxed, in the same magnetic order, the pressure changes by +4.39 and −4.03 GPa, which is a bulk modulus of 210 GPa.", "The integral of the spin density's size, which is 0.19 μB per atom, changes by −12.04% when squeezed and by +11.00% when stretched, so d ln m/d ln V is 5.76. The net moment changes by −0.032 and +0.017 μB per formula unit."]}, "run_times": {"this_property": ["r²SCAN relaxation in a fixed cell, 3 runs (8 atoms, 864 k-points, spin-polarised): from 10 s (1 step) to 43 s (3 steps) on 16 vCPUs, summing to 67 s."]}}